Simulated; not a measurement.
{"formula": "LaRu2Al2B", "space_group": "P4/mmm", "property": "pair of antisites", "of": {"defect": "Al and B on each other's sites", "charge": 0}, "method": {"name": "r²SCAN supercell, relaxed in a fixed cell", "program": "dft", "known_error": "It wasn't checked against measurement; in our tests larger cells changed it by up to 0.52 eV, and may change it by more where the two atoms aren't neighbours or leave their sites."}, "notes": ["Two nearby atoms of unlike elements, from among Al, B, La and Ru, were exchanged in a supercell of 48 atoms that repeats every 10.2 Å, and all atoms were relaxed in the fixed cell."], "structure": {"cell": {"a": 4.213, "c": 5.68}, "sites": [["La", "1a", 0, 0, 0], ["Ru", "2e", 0, 0.5, 0.5], ["Al", "2h", 0.5, 0.5, 0.2498], ["B", "1b", 0, 0, 0.5]], "relaxed_in": "r²SCAN", "starting_structure": "a measured one from the Crystallography Open Database"}, "values": {"energy_to_exchange_two_nearby_atoms_eV": 2.66}, "ground_state": {"method": "r²SCAN", "program": "dft", "energy_above_hull_meV_per_atom": 0, "magnetic_order": "none"}, "notes_on_the_results": {"notes": ["The cheapest pair that stays exchanged is Al–B (3.30 Å), whose exchange takes 2.66 eV.", "The mean distance to the atoms that were nearest to each site goes from 2.64 to 2.43 Å with B on Al's site (4 Ru and 2 Al, which end at 2.21 to 3.29 Å) and from 2.11 to 2.33 Å with Al on B's site (4 Ru). Those atoms are each site's nearest before the swap, and needn't be so afterwards. The only distance that shortens by 0.4 Å or more, to under 3.6 Å, is Al–B, from 2.84 to 2.43 Å.", "A learned potential (PET-OMat) gave DFT its first guesses, and found no other low minimum by pushing the atoms around this pair, leaving aside any in which it goes back. Also relaxed: B–Ru (2.11 Å), 0.63 eV higher; Al–Ru (2.54 Å), 1.08 eV higher; B–La (5.08 Å) from a pushed guess, 6.64 eV higher. Part of that comparison is only on the relaxation's coarser k-points. B–La (2.84 Å) doesn't count, since on relaxing one of the two atoms goes back to its own site. Further pairs were relaxed only with that potential, which puts Al–La (3.30 Å) and La–Ru (3.54 Å) higher, though it can misrank them."]}, "run_times": {"this_property": ["The learned potential PET-OMat, relaxations of a supercell with an antisite pair, 2 runs (48 atoms): 41 s (6 defect positions) and 67 s (1 defect position) on 16 vCPUs (AMD EPYC).", "r²SCAN relaxation in a fixed cell, 7 runs (48 atoms, 3×3×3 k-mesh): from 17 s (6 steps) to 78 s (8 steps) on 16 vCPUs, summing to 3.9 min.", "r²SCAN single point, 12 runs (48 atoms): from 30 s to 1.9 min (both of those: 3×3×3 k-mesh, spin-polarised) on 16 vCPUs, summing to 13 min.", "r²SCAN single point, 2 runs (6 atoms): 8 s (216 k-points) and 19 s (1,536 k-points) on 4 vCPUs (Intel Xeon).", "Together these used 4.9 vCPU-hours.", "Its runs, timed or not, include those on the perfect crystal."]}}